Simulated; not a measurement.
{"formula": "Na2BaNb2O7", "space_group": "Imm2", "property": "Bader charges", "method": {"name": "r²SCAN, with Bader's analysis of the density", "program": "our DFT code", "known_error": "In our tests on over 100 crystals, our DFT code's and VASP's mean charges of an element differed by 0.01 e in the median, and by about 0.3 e at most, in perchlorates, where our DFT code's match a calculation with all the electrons."}, "notes": ["Sites are numbered by element in the order of the structure's list, and are given only where an element's atoms differ by 0.05 e or more.", "A Bader charge is not an oxidation state: in a salt it's usually smaller, and in an alloy it also counts how the atoms share the space.", "Our own script averages the atoms' charges, and gives any maximum of the density on a bond between two like atoms of a non-metal or metalloid to those atoms.", "The remaining notes are on the crystal's structure and ground state.", "The gap in r²SCAN is typically 20 to 30% too narrow, by our tests."], "values": {"mean_charges_e": {"Na": 0.87, "Ba": 1.59, "Nb": 2.82, "O": -1.28}, "charges_of_unlike_sites_e": {"O1": -1.35, "O2": -1.28, "O3": -1.28, "O4": -1.25}, "mean_basin_volumes_Å3": {"Na": 8.3, "Ba": 21.0, "Nb": 9.4, "O": 15.3}}, "structure": {"cell": {"a": 4.004, "b": 19.304, "c": 4.231}, "sites": [["Na", "4d", 0, 0.2591, 0], ["Ba", "2a", 0, 0, 0.4724], ["Nb", "4d", 0, 0.3914, 0.4549], ["O", "2b", 0, 0.5, 0.5113], ["O", "4d", 0, 0.0997, -0.0009], ["O", "4d", 0, 0.296, 0.5035], ["O", "4d", 0, 0.3967, 0.0141]], "relaxed_in": "r²SCAN", "starting_structure": "a calculated one from the Alexandria database"}, "ground_state": {"method": "r²SCAN", "program": "our DFT code", "energy_above_hull_meV_per_atom": 30, "magnetic_order": "none"}, "run_times": {"this_property": ["Our DFT code, r²SCAN single point with Bader charges (12 atoms, 243 k-points): 35 s on 4 vCPUs (Intel Xeon)."]}}